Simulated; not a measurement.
{"material": "amorphous SiO₂/largely crystalline HfO₂ with an oxide layer of 50% Tb and 50% Tm", "family": "dipole layers between amorphous silica and largely crystalline hafnia", "design": {"dopant": "Tb", "codopant": "Tm", "share": 50}, "added_cations_1e14_per_cm2": {"Tb": 3.63, "Tm": 3.63}, "method": "Learned potentials made this structure. NEP89 quenched the two films, and PET-MAD relaxed them, and then, with every mass set to 25 u, melted the middle of the stack at 5000 K, held it at 3200 K for 4.5 ps, cooled it to 1400 K in 9 ps and then to 100 K, and relaxed it. r²SCAN in our DFT code at 500 eV (PAW, Γ point, dipole correction) then relaxed it for up to 12 steps, towards 0.12 eV/Å. Atoms tagged 0 stayed where the potentials put them, and those tagged 2 moved as one body. The undoped stacks' and crystalline oxides' values were calculated beforehand in our DFT code, with the same PAW files. A threshold shift is the vacuum step of a blank, which is the same stack with a layer of HfO₂, less this stack's. The learned potential is poor for open 4f shells, so it melted Y in place of Tb, and only the DFT relaxation tells the two apart. There Tb is trivalent, with its 4f electrons held in the core, so their levels are left out of the gap. The learned potential is poor for open 4f shells, so it melted Lu in place of Tm, and only the DFT relaxation tells the two apart. There Tm is trivalent, with its 4f electrons held in the core, so their levels are left out of the gap.", "check_against_measurements": "This method missed its check: for six elements, differences between mean shifts were 0.32 V off, where 0.25 was allowed and predicting no change gives 0.44. That supports a large change's direction, and not its size. The other quantities are unchecked. No measured shift was compared for Tb. No measured shift was compared for Tm.", "limits": "There is no silicon channel, gate metal or fixed charge, and the layer was put at the interface by hand. The potentials have no explicit long-range electrostatics. PET-MAD's energies favour large dipoles more than r²SCAN's do, so it probably exaggerates differences between layers. The slab's free faces can set its gap. The melt's height is fixed by an assumed volume for each oxide, which the added thickness mostly repeats.", "note": "This is one small glass. Its step scatters from glass to glass by 0.6 to 1.2 V, depending on the layer, so only the mean of many is a prediction. A state's shares are as our DFT code divides it among the atoms, and another division would give other shares.", "caution": "Some of these results are doubtful; see the notes after them.", "zero_of_the_shifts": "The blank only adds HfO₂ to HfO₂, which should shift nothing, yet its vacuum step lies 0.26 ± 0.05 V from that of the stack with no layer, for an unknown cause. So the zero of these shifts is unsure by about that much, and those from the blank were mostly more negative than the measured ones.", "threshold_shift_of_all_cells_V": {"mean": -0.295, "standard_error": 0.077, "cells": 128, "mean_from_the_stack_with_no_layer": -0.03}, "r2SCAN": {"vacuum_step_hafnia_less_silica_eV": -0.902, "slab_gap_eV": 4.246, "highest_filled_state_shares": {"O": 0.95, "Si": 0.03, "Hf": 0.0, "Tb": 0.0, "Tm": 0.01}, "lowest_empty_state_shares": {"O": 0.39, "Si": 0.0, "Hf": 0.61, "Tb": 0.0, "Tm": 0.0}, "threshold_shift_V": -0.69, "largest_force_left_eV_per_angstrom": 0.696, "dopants": {"Tb": {"effective_coordination_number": 5.24, "oxygen_bond_angstrom": 2.273, "share_of_its_oxygens_on_Si": 0.26, "share_of_its_oxygens_on_Hf": 0.63}, "Tm": {"effective_coordination_number": 5.18, "oxygen_bond_angstrom": 2.219, "share_of_its_oxygens_on_Si": 0.53, "share_of_its_oxygens_on_Hf": 0.37}}, "Si_O_Si_bridges": 43, "oxygens_on_one_Si": 10, "O_O_bonds": 0}, "structure_from_the_learned_potentials": {"cell_angstrom": [10.5, 10.5, 29.0], "elements": "O O O Si O Si O Si O O O Si Si O Si O Si O O Si O O O Si Si O O O Si Si O Si O Si O Si O Si O Si O O Si O Si O O O O Si O O O O O O O O O O Si O Si O Si O O O O O Si O O O O O Hf O Hf Hf Hf Hf O O O O Hf O O Hf O O Hf O O Hf O O Hf O O O Hf O O O O Hf O Hf Hf O O O Hf O Hf O Hf O Hf O O Hf O O O O O O O O O O Hf Hf O Hf O Hf O O Hf O O O Tb O O Tm O Tm O O Tb O Tb O Tm O Tm O Tb O", "tags": "00010110010111000001011011011100011010101001101101001010110000110101000111112111221121212222221222112111212122122211121211122221211211212212211211111111111111111111", "positions_angstrom": [[5.747, 2.725, 7.551], [1.735, 3.892, 5.583], [0.318, 4.396, 7.729], [6.246, 3.082, 9.04], [6.294, 5.914, 7.412], [3.547, 3.802, 10.643], [10.252, 4.782, 10.198], [0.259, 4.372, 6.102], [9.318, 0.576, 5.321], [6.066, 5.006, 13.218], [5.131, 6.697, 5.316], [0.765, 9.234, 12.096], [0.944, 4.982, 9.133], [8.984, 2.87, 11.397], [8.843, 1.992, 5.981], [10.344, 5.91, 5.699], [7.461, 5.685, 8.514], [9.013, 8.357, 5.961], [1.593, 8.544, 7.685], [6.412, 7.746, 10.69], [6.5, 4.325, 5.361], [5.663, 8.808, 9.697], [0.436, 0.338, 12.335], [5.953, 2.95, 5.962], [1.562, 8.115, 9.285], [5.308, 7.092, 11.715], [3.918, 0.04, 8.548], [8.009, 6.338, 14.481], [7.699, 5.042, 13.578], [4.27, 8.946, 8.893], [9.634, 3.344, 5.491], [9.035, 6.769, 6.163], [1.346, 0.962, 8.354], [9.624, 4.393, 11.612], [4.99, 3.714, 9.852], [6.416, 5.857, 5.782], [0.666, 8.806, 10.465], [2.049, 9.017, 6.202], [6.961, 1.849, 9.817], [10.226, 0.905, 8.384], [7.111, 6.57, 9.821], [4.352, 7.884, 7.654], [3.193, 3.701, 6.311], [1.216, 6.559, 9.117], [4.805, 5.871, 12.7], [0.735, 9.336, 5.345], [3.075, 8.383, 9.822], [3.726, 4.881, 11.908], [9.304, 1.963, 7.55], [7.049, 9.899, 12.522], [8.743, 6.346, 7.736], [9.842, 10.011, 7.658], [8.433, 5.346, 12.09], [4.4, 3.028, 5.398], [7.476, 8.593, 11.586], [3.531, 5.275, 6.792], [2.34, 4.299, 9.647], [3.156, 2.443, 11.356], [7.236, 1.981, 5.646], [2.794, 10.474, 6.31], [9.833, 9.723, 6.057], [7.792, 6.409, 5.208], [8.32, 1.581, 10.655], [7.901, 0.697, 11.949], [3.943, 6.858, 6.418], [9.551, 0.926, 9.846], [7.516, 4.09, 8.83], [2.393, 9.216, 12.517], [2.828, 7.73, 5.605], [3.059, 2.506, 7.433], [2.815, 0.906, 7.663], [10.416, 8.318, 13.094], [0.327, 10.439, 18.065], [2.185, 0.104, 19.812], [3.883, 7.828, 18.078], [0.501, 7.916, 18.155], [0.463, 5.511, 23.362], [5.718, 5.336, 19.811], [9.28, 3.951, 18.524], [0.442, 1.231, 19.682], [2.214, 8.175, 22.257], [7.462, 5.512, 23.362], [2.473, 10.248, 16.715], [8.243, 3.603, 14.057], [7.464, 6.764, 21.778], [7.288, 10.276, 18.341], [9.212, 8.175, 22.26], [7.468, 7.688, 18.132], [7.461, 4.04, 21.974], [5.71, 2.924, 22.264], [0.462, 9.29, 21.974], [9.211, 4.364, 23.789], [7.464, 0.259, 23.368], [7.46, 1.513, 21.786], [5.715, 2.301, 19.869], [0.463, 0.258, 23.368], [5.717, 9.612, 23.789], [2.212, 4.361, 23.792], [2.183, 4.006, 18.156], [2.188, 2.695, 20.081], [7.465, 9.292, 21.971], [7.609, 4.942, 18.049], [7.448, 6.368, 19.655], [8.91, 9.208, 16.402], [5.707, 1.556, 23.74], [1.416, 2.212, 14.128], [2.211, 6.804, 23.73], [0.48, 6.516, 19.659], [5.712, 6.806, 23.732], [3.961, 5.511, 23.36], [4.344, 0.612, 16.386], [3.959, 4.038, 21.972], [9.21, 9.61, 23.792], [9.214, 1.554, 23.74], [2.143, 9.132, 18.386], [9.224, 7.858, 20.098], [5.749, 8.797, 18.164], [2.21, 1.551, 23.743], [9.205, 9.087, 18.401], [5.71, 4.366, 23.786], [3.783, 1.402, 19.66], [5.698, 7.942, 20.084], [3.474, 2.239, 17.82], [2.21, 2.921, 22.267], [0.462, 6.763, 21.777], [3.963, 6.764, 21.777], [2.215, 9.609, 23.787], [0.378, 5.13, 18.073], [9.215, 6.804, 23.734], [9.235, 0.084, 19.949], [2.207, 7.895, 20.133], [0.462, 1.511, 21.785], [9.244, 2.649, 20.159], [7.62, 9.786, 14.039], [9.21, 2.923, 22.266], [3.983, 6.401, 19.592], [3.959, 1.512, 21.785], [5.715, 8.175, 22.258], [9.23, 5.328, 20.012], [3.965, 0.258, 23.367], [3.967, 9.291, 21.974], [5.615, 9.561, 16.227], [7.636, 1.305, 19.647], [0.462, 4.038, 21.975], [0.247, 4.149, 12.762], [9.517, 1.326, 15.418], [1.991, 4.321, 14.103], [7.966, 2.336, 17.982], [0.438, 2.565, 18.12], [9.738, 2.094, 13.49], [5.453, 9.936, 12.503], [4.118, 8.819, 13.643], [5.844, 1.931, 16.363], [3.9, 6.577, 13.837], [2.552, 0.965, 12.733], [3.968, 4.948, 17.984], [0.974, 1.424, 16.297], [3.752, 0.319, 14.479], [8.922, 8.178, 14.549], [4.527, 10.411, 18.538], [7.638, 0.541, 16.134], [1.892, 3.866, 16.125], [5.809, 3.673, 17.948], [2.215, 5.385, 19.774]]}, "structure_after_r2SCAN": {"cell_angstrom": [10.5, 10.5, 29.0], "elements": "O O O Si O Si O Si O O O Si Si O Si O Si O O Si O O O Si Si O O O Si Si O Si O Si O Si O Si O Si O O Si O Si O O O O Si O O O O O O O O O O Si O Si O Si O O O O O Si O O O O O Hf O Hf Hf Hf Hf O O O O Hf O O Hf O O Hf O O Hf O O Hf O O O Hf O O O O Hf O Hf Hf O O O Hf O Hf O Hf O Hf O O Hf O O O O O O O O O O Hf Hf O Hf O Hf O O Hf O O O Tb O O Tm O Tm O O Tb O Tb O Tm O Tm O Tb O", "tags": "00010110010111000001011011011100011010101001101101001010110000110101000111112111221121212222221222112111212122122211121211122221211211212212211211111111111111111111", "positions_angstrom": [[5.747, 2.725, 7.551], [1.735, 3.892, 5.583], [0.318, 4.396, 7.729], [6.259, 3.07, 9.023], [6.294, 5.914, 7.412], [3.534, 3.715, 10.627], [10.286, 4.877, 10.208], [0.259, 4.372, 6.102], [9.318, 0.576, 5.321], [6.013, 4.715, 12.969], [5.131, 6.697, 5.316], [0.759, 8.844, 12.049], [0.986, 4.908, 9.128], [8.949, 2.831, 11.212], [8.843, 1.992, 5.981], [10.344, 5.91, 5.699], [7.461, 5.685, 8.514], [9.013, 8.357, 5.961], [1.593, 8.544, 7.685], [6.38, 7.683, 10.68], [6.5, 4.325, 5.361], [5.67, 8.795, 9.702], [0.433, -0.069, 12.21], [5.953, 2.95, 5.962], [1.626, 7.996, 9.235], [5.3, 6.932, 11.617], [3.918, 0.04, 8.548], [7.763, 5.912, 14.555], [7.608, 4.713, 13.492], [4.286, 8.947, 8.884], [9.634, 3.344, 5.491], [9.035, 6.769, 6.163], [1.346, 0.962, 8.354], [9.628, 4.311, 11.562], [4.972, 3.6, 9.856], [6.416, 5.857, 5.782], [0.639, 8.496, 10.403], [2.049, 9.017, 6.202], [6.941, 1.766, 9.68], [10.226, 0.905, 8.384], [7.155, 6.569, 9.812], [4.352, 7.884, 7.654], [3.193, 3.701, 6.311], [1.503, 6.416, 8.982], [4.825, 5.718, 12.597], [0.735, 9.336, 5.345], [3.087, 8.425, 9.821], [3.656, 4.844, 11.814], [9.304, 1.963, 7.55], [6.91, 9.866, 12.501], [8.743, 6.346, 7.736], [9.842, 10.011, 7.658], [8.469, 5.257, 12.136], [4.4, 3.028, 5.398], [7.385, 8.523, 11.64], [3.531, 5.275, 6.792], [2.303, 4.088, 9.638], [3.162, 2.416, 11.455], [7.236, 1.981, 5.646], [2.794, 10.474, 6.31], [9.833, 9.723, 6.057], [7.792, 6.409, 5.208], [8.261, 1.515, 10.57], [7.738, 0.644, 11.824], [3.943, 6.858, 6.418], [9.533, 0.841, 9.831], [7.516, 4.09, 8.83], [2.345, 8.813, 12.571], [2.828, 7.73, 5.605], [3.059, 2.506, 7.433], [2.815, 0.906, 7.663], [10.379, 7.819, 12.892], [0.79, 9.785, 17.494], [2.524, -0.591, 19.312], [4.23, 7.103, 17.568], [0.81, 7.256, 17.628], [0.8, 4.81, 22.833], [6.102, 4.687, 19.285], [9.639, 3.312, 18.002], [0.803, 0.567, 19.128], [2.551, 7.474, 21.729], [7.799, 4.81, 22.833], [2.901, 9.139, 15.975], [8.15, 3.242, 13.848], [7.8, 6.063, 21.25], [7.515, 9.674, 17.858], [9.549, 7.474, 21.732], [7.823, 7.1, 17.571], [7.798, 3.339, 21.446], [6.046, 2.223, 21.735], [0.798, 8.589, 21.446], [9.548, 3.662, 23.261], [7.801, -0.442, 22.839], [7.797, 0.812, 21.258], [6.03, 1.627, 19.351], [0.799, -0.443, 22.84], [6.054, 8.911, 23.261], [2.549, 3.66, 23.263], [2.486, 3.344, 17.658], [2.526, 2.012, 19.579], [7.802, 8.591, 21.442], [8.009, 4.367, 17.515], [7.817, 5.762, 19.109], [9.175, 8.773, 15.909], [6.044, 0.855, 23.212], [1.473, 1.832, 13.614], [2.548, 6.103, 23.201], [0.821, 5.85, 19.137], [6.049, 6.105, 23.203], [4.298, 4.81, 22.831], [4.646, 0.169, 16.06], [4.296, 3.337, 21.443], [9.547, 8.909, 23.264], [9.551, 0.853, 23.212], [2.481, 8.433, 17.85], [9.541, 7.197, 19.564], [6.048, 8.129, 17.572], [2.547, 0.85, 23.214], [9.564, 8.446, 17.84], [6.047, 3.664, 23.257], [4.09, 0.708, 19.189], [6.046, 7.281, 19.526], [3.588, 1.422, 17.301], [2.547, 2.22, 21.738], [0.799, 6.062, 21.248], [4.3, 6.063, 21.248], [2.552, 8.908, 23.259], [0.724, 4.491, 17.54], [9.552, 6.103, 23.205], [9.589, -0.576, 19.327], [2.54, 7.202, 19.592], [0.799, 0.81, 21.256], [9.593, 1.971, 19.637], [7.718, 9.74, 13.892], [9.547, 2.222, 21.737], [4.322, 5.708, 19.08], [4.296, 0.811, 21.256], [6.052, 7.474, 21.729], [9.585, 4.661, 19.502], [4.301, -0.443, 22.839], [4.304, 8.59, 21.445], [5.659, 8.917, 15.659], [7.958, 0.652, 19.158], [0.799, 3.337, 21.446], [0.26, 3.94, 12.652], [9.876, 1.029, 15.138], [2.253, 3.829, 13.615], [8.274, 1.735, 17.517], [0.781, 1.916, 17.601], [9.846, 1.818, 13.225], [5.31, 9.821, 12.632], [3.981, 8.486, 13.999], [6.154, 1.392, 15.95], [4.008, 6.353, 13.802], [2.712, 0.538, 12.385], [4.294, 4.22, 17.539], [1.495, 0.829, 15.699], [3.592, 0.413, 14.368], [8.699, 7.772, 14.114], [4.814, 9.729, 18.041], [8.049, 0.211, 15.826], [2.314, 3.192, 15.65], [6.214, 3.133, 17.492], [2.533, 4.707, 19.282]]}, "notes_on_the_results": {"known_limit": "Where our DFT code holds a lanthanide's 4f shell in the core, it uses pslibrary's PAW files with an added f projector. That projector was set by agreement with VASP, so a repeat in VASP isn't wholly independent. "}, "run_times": ["melt and quench of 2 cells with the learned potential PET-MAD, 64 runs (164 atoms): 1,967 to 5,433 s each on 4 vCPUs (AMD EPYC, Intel Xeon).", "r²SCAN relaxation in our DFT code, 128 runs (164 atoms): 155 to 978 s each on 16 vCPUs (AMD EPYC, Intel Xeon).", "HSE06 single point in our DFT code, 4 runs (164 atoms): 608 to 1,750 s each on 16 vCPUs (AMD EPYC, Intel Xeon)."]}